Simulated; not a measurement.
{"step": "Al(CH3)* → Al* + CH3*", "covered_by": "P*, 6 in the cell, or 5.9 a nm²", "face": "RhAl(110)", "about": "Part of a network of reactions for the thermal atomic layer deposition of RhAl on itself. The slab was cut from the crystal at rev-vdW-DF2's lattice (a = 2.990 Å), and is 6.4 Å thick, with its lowest 50% of atoms held and Al and Rh outermost. In rev-vdW-DF2 it had the lowest surface energy of 8 endings of 5 low-index faces that aren't polar, each in its smallest cell, at chemical potentials midway between those of the film's equilibria with its two neighbouring solids. In rev-vdW-DF2's tests of this slab with Cl, CO and an adatom, a finer k-mesh than the energies' moved an energy of adsorption by up to 0.04 eV (2.3%), a wider cell (where the site was the same) by 0.009 eV (0.5%), and more held layers by 0.06 eV (3.7%), where the percentages are of those energies' mean size.", "method": "Plane-wave PAW DFT in our DFT code. rev-vdW-DF2 made the structures and vibrations, from starts that learned potentials proposed, and r²SCAN+rVV10, optB88-vdW and RPBE are single points on those structures. optB88-vdW is close kin to rev-vdW-DF2, so their agreement shows little. RPBE has no dispersion, so it binds large fragments too weakly, to the slab and to each other. A star marks what is adsorbed. Energies are electronic, with no zero-point energy unless they say so. PET-MAD ran with D3 dispersion. The slab is Al32Rh32, with its lowest 32 atoms held, in a cell of 1.01 nm² by 25 Å, with a dipole correction. Its k-mesh is 2×2 shifted for structures and 3×3 for energies, which are extrapolated from a Gaussian smearing of 0.2 eV. Each energy had a search for lower electronic states. rev-vdW-DF2's also tested for a magnet, and the other methods have spin only where it found one. In a bond or a structure the slab's atoms are marked (s) and the layer's (l), and z is from the slab's highest atom under the layer alone. Atoms count as bonded within 1.22 times the sum of their covalent radii plus 0.1 Å, and hollows of different stacking aren't told apart. Wavenumbers are with the slab held still, so by the reduced mass the stretch of a bond to one of its atoms is too low, by up to about half where that atom is much the lighter. The layer is held still too, so the stretch of a heavy atom's bond to one of its light atoms can be several times too low. The layer serves as the surface. Its atoms stay near their places in the lowest arrangement found in which all touch the slab, and none of the slab's moves by over about 1.8 Å. Each energy is taken against that layer alone. Whatever the equation names is added to the whole layer. Whether such a layer would form, or last at a process's temperature, isn't tested here. Each reactant and product is at its lowest found, in a cell of its own with the whole layer.", "the_layer_alone_in_rev-vdW-DF2": {"copies_by_their_bonds": {"P to 1 Al and 1 Rh": 4, "P to 1 Al and 2 Rh": 2}, "contacts_of_bonding_length_between_copies": {"P–P": 5}}, "search": "The learned potential PET-MAD began 18 scans and 40 guesses with the bonds half made, and refined the lowest. DFT tried 3 of its lowest paths, and a lower one may exist. Moves between sites are taken to be faster than the step.", "known_errors": ["Against 15 barriers of small molecules on Ru, Rh, Ir and NiAl, derived from measurements (three are those of functionals that match molecular beams, one of them RPBE), the mean absolute error was 0.41 eV (46% of the mean size) in rev-vdW-DF2, 0.50 (55%) in r²SCAN+rVV10, 0.35 (39%) in optB88-vdW and 0.16 (18%) in RPBE. On average rev-vdW-DF2 put the 7 from the gas 0.56 eV (77%) too low, the 5 splittings on the surface 0.29 eV (31%) too low and the 3 recombinations 0.28 eV (22%) too high. In rev-vdW-DF2, 29 differences between them of over 0.2 eV (0.87 on average) were 58% off, and 86% had the right sign. So rev-vdW-DF2 missed our pass mark (0.2 eV and 25%, with differences under 50% off and 85% right in sign). RPBE met it. Trends between faces are barely tested. No measured case had a halogen, a precursor or a large ligand, or was on Mo or a silicide.", "In all 26 whole reactions that were checked against tabulated enthalpies (of metal halides, carbonyls and RuO₄), all four methods put the way from the gaseous precursor to the film too far uphill, by a mean 1.6 to 1.9 eV a molecule (47% to 57% of the mean size). Their spread doesn't show this error, and how it's shared among the steps is unknown.", "That check is of clean faces. Among spectators only two values were checked, water's binding among O on Ru and CO's barrier to burning among O on Rh (with 0.44 of a layer, against the measured 0.5), and the mean absolute error was 0.18 eV (20% of the mean size) in rev-vdW-DF2, 0.33 (37%) in r²SCAN+rVV10, 0.18 (21%) in optB88-vdW and 0.27 (30%) in RPBE. These are too few for a pass.", "A lower arrangement may exist. A fragment that is no step's reactant has seldom had such a start.", "Of 161 random states and tops on covered faces, a search twice as long from another seed found one lower by over 0.1 eV for 29 (18%), by 1.12 eV at most, and only a higher one for 25. It found one for 1 of the 2 that had none.", "In 14 random cases with no spin in the narrower cells, VASP's r²SCAN+rVV10 gave the saddles' heights over their two ends within 0.008 eV of this program's on average (1.0% of their mean size), and 0.04 eV at worst."], "outcome": "The top is a saddle that was converged on DFT's forces, with a negative curvature along its mode. DFT relaxations from its two sides gave the structures before and after it. Those could stop at 0.05 eV/Å, so either may be a shelf and no true minimum.", "top_above_the_reactants_eV": {"covered": {"rev-vdW-DF2": 1.43, "r²SCAN+rVV10": 1.69, "optB88-vdW": 1.4, "RPBE": 1.51, "range": "0.29 eV, 19% of their mean size (0.29 eV without RPBE)"}, "clean": {"rev-vdW-DF2": 1.46, "r²SCAN+rVV10": 1.58, "optB88-vdW": 1.47, "RPBE": 1.79}}, "top_above_the_products_eV": {"covered": {"rev-vdW-DF2": 1.32, "r²SCAN+rVV10": 1.59, "optB88-vdW": 1.23, "RPBE": 1.37, "range": "0.36 eV, 26% of their mean size (0.36 eV without RPBE)"}, "clean": {"rev-vdW-DF2": 0.58, "r²SCAN+rVV10": 0.68, "optB88-vdW": 0.5, "RPBE": 0.5}}, "reaction_energy_eV": {"covered": {"rev-vdW-DF2": 0.11, "r²SCAN+rVV10": 0.1, "optB88-vdW": 0.17, "RPBE": 0.14, "range": "0.07 eV, 54% of their mean size (0.07 eV without RPBE)", "signs": "agree"}, "clean": {"rev-vdW-DF2": 0.88, "r²SCAN+rVV10": 0.9, "optB88-vdW": 0.97, "RPBE": 1.29}}, "rise_of_the_top_from_the_clean_face_eV": {"rev-vdW-DF2": -0.05, "r²SCAN+rVV10": 0.0, "optB88-vdW": -0.13, "RPBE": -0.12, "range": "0.13 eV, of values near zero (0.13 eV without RPBE)", "signs": "too near zero to tell"}, "rates": {"about": "By transition-state theory, at kT/h over the highest in free energy of the top and the two sides, with no tunnelling, diffusion or count of equivalent paths. Where two fragments meet, a constant is per site, and is to be multiplied by both coverages. The adsorbate's atoms vibrate harmonically on a rigid slab, with imaginary modes and those under 50 cm⁻¹ raised to that, which understates the entropy of what is loosely bound. They leave out the layer's own vibrations and the entropy of its arrangements.", "°C": [200, 300, 400], "forward": {"rev-vdW-DF2_zero_point_change_to_the_top_eV": -0.04, "rev-vdW-DF2_prefactor_over_the_top_at_300_°C_per_s": "1.8e+12", "log10_rate_constant_per_s": {"rev-vdW-DF2": [-2.5, 0.1, 1.9], "r²SCAN+rVV10": [-5.3, -2.2, 0.0], "optB88-vdW": [-2.2, 0.3, 2.1], "RPBE": [-3.4, -0.6, 1.3], "range": [3.1, 2.5, 2.1], "range_without_RPBE": [3.1, 2.5, 2.1]}}, "backward": {"rev-vdW-DF2_zero_point_change_to_the_top_eV": -0.09, "rev-vdW-DF2_prefactor_over_the_top_at_300_°C_per_s": "9.6e+12", "log10_rate_constant_per_s": {"rev-vdW-DF2": [-0.2, 2.1, 3.8], "r²SCAN+rVV10": [-3.1, -0.2, 1.8], "optB88-vdW": [0.8, 3.0, 4.5], "RPBE": [-0.7, 1.7, 3.5], "range": [3.9, 3.2, 2.7], "range_without_RPBE": [3.9, 3.2, 2.7]}}}, "in_rev-vdW-DF2": {"apart": {"Al(CH3)*": "Al to 1 Al and 2 P and 2 Rh", "Al*": "Al to 2 Al and 3 P and 1 Rh", "CH3*": "C to 1 P"}, "along_the_path": {"before": {"eV_against_the_top_on_the_structures_mesh": -1.35, "parting_Al1–C2_Å": 1.96, "bonded": "Al to 1 Al and 2 P and 1 Rh"}, "top": {"eV_against_the_top_on_the_structures_mesh": 0.0, "parting_Al1–C2_Å": 2.77, "bonded": "Al to 2 Al and 2 P and 1 Rh; C to 1 Al"}, "after": {"eV_against_the_top_on_the_structures_mesh": -0.04, "parting_Al1–C2_Å": 3.45, "bonded": "Al to 2 Al and 2 P and 1 Rh; C to 1 Al"}}, "at_the_top": {"bonds_to_the_slab_Å": {"Al1–Rh(s)": [2.36], "Al1–P(l)": [2.4, 2.42], "Al1–Al(s)": [3.05, 3.14], "C2–Al(s)": [2.06]}, "own_bonds_Å": {"C2–H3": 1.1, "C2–H4": 1.1, "C2–H5": 1.12}, "bader_charge_e": 1.02, "bader_charges_e": {"Al1": 1.77, "C2": -0.68, "H3": 0.02, "H4": 0.03, "H5": -0.11}, "work_function_eV": {"the_layer_alone": 5.18, "with_it": 4.79}, "wavenumbers_cm-1": "28i 127 135 164 297 304 412 509 586 1184 1336 1384 2733 2930 2999", "structure_Å": "Al1 0.00 0.00 1.99; C2 -2.61 0.54 2.75; H3 -2.97 -0.36 3.26; H4 -3.27 1.39 3.02; H5 -1.65 0.82 3.26; Al(s) -2.83 0.40 0.71; Al(s) 0.66 -2.10 -0.13; Rh(s) -0.35 0.33 -0.32; P(l) -0.69 -2.30 2.12; P(l) 1.98 1.39 2.00"}}, "doubts": ["Some of these results are doubtful; see the notes after them."], "notes_on_the_results": {"doubts": ["Al(CH3)* moves an atom of the slab or the layer by 0.88 Å, so it doesn't simply lie on the face as that was cut.", "Al* moves distant atoms of the slab or the layer by up to 0.79 Å, so its energy may include a change of the face itself.", "The top moves an atom of the slab or the layer by 1.01 Å, so it doesn't simply lie on the face as that was cut.", "In rev-vdW-DF2 the minimum just after the top is shallow, and lies about 1.28 eV above the products' own states. The way on from there wasn't followed, so the barrier may be too low."]}, "run_times": ["a search for a fragment's layers with the learned potential PET-MAD (82 atoms): 1,605 s on 16 vCPUs (AMD EPYC).", "anneals by molecular dynamics, and relaxations with a learned potential, and not DFT (70 atoms): 127 s on one shared H100.", "relaxations with a learned potential, and not DFT (70 atoms): 1 s on one shared H100.", "rev-vdW-DF2 relaxation of a slab in our DFT code, 5 runs (70 atoms): 47 to 72 s each on 16 vCPUs (AMD EPYC, Intel Xeon).", "rev-vdW-DF2 single point on a slab in our DFT code, with a search for lower electronic states, 4 runs (70 to 75 atoms): 26 to 405 s each on 16 vCPUs (AMD EPYC, Intel Xeon).", "a search for a fragment's poses with the learned potential PET-MAD (75 atoms): 157 s on 16 vCPUs (AMD EPYC).", "a search for a step's saddles with the learned potential PET-MAD (75 atoms): 641 s on 16 vCPUs (Intel Xeon).", "rev-vdW-DF2 search for a saddle and its ends in our DFT code, with the learned potential PET-MAD choosing the steps (75 atoms): 1,236 s on 16 vCPUs (Intel Xeon).", "r²SCAN+rVV10 single point on a slab in our DFT code, with a search for lower electronic states, 2 runs (70 to 75 atoms): 92 to 331 s each on 16 vCPUs (AMD EPYC, Intel Xeon).", "optB88-vdW single point on a slab in our DFT code, with a search for lower electronic states, 2 runs (70 to 75 atoms): 43 to 71 s each on 16 vCPUs (Intel Xeon).", "RPBE single point on a slab in our DFT code, with a search for lower electronic states, 2 runs (70 to 75 atoms): 46 to 61 s each on 16 vCPUs (Intel Xeon).", "rev-vdW-DF2 force constants of an adsorbate by finite differences in our DFT code (75 atoms): 684 s on 16 vCPUs (Intel Xeon)."]}